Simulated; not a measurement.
{"formula": "PrFeSi2", "space_group": "Cmcm", "property": "a calculation that gave no result", "of": {"calculation": "a metal's optical spectrum", "settings": {"wavelength": 633, "thickness": 10, "windows": true}}, "method": {"name": "a metal's optical spectrum, for the crystal as relaxed in r²SCAN", "program": "our DFT code"}, "notes": ["The remaining notes are on the crystal's structure and ground state.", "Pr is calculated as trivalent, with its 4f electrons held in the core, so their moment and levels are left out. Its PAW file is pslibrary's, regenerated with an added f projector that was set by agreement with VASP.", "r²SCAN can give a metal moments that are too large, or that the real one lacks, and can choose the wrong order."], "caution": "The crystal's structure or ground state is in some doubt; see the notes after the results.", "structure": {"cell": {"a": 4.156, "b": 17.133, "c": 4.057}, "sites": [["Pr", "4c", 0, 0.1042, 0.25], ["Fe", "4c", 0, 0.7496, 0.25], ["Si", "4c", 0, 0.3172, 0.25], ["Si", "4c", 0, 0.4632, 0.25]], "relaxed_in": "r²SCAN", "starting_structure": "a measured one from the Crystallography Open Database"}, "ground_state": {"method": "r²SCAN", "program": "our DFT code", "energy_above_hull_meV_per_atom": 0, "magnetic_order_without_4f_moments": "antiferromagnetic"}, "notes_on_the_results": {"notes": ["It was stopped before it finished.", "The remaining notes are on the crystal's structure and ground state.", "In its magnetic order, a distortion strains the crystal by up to 0.8%, which is averaged out in the structure that is given."]}, "run_times": {"this_calculation": ["Our DFT code, r²SCAN single point with independent-particle optics, unfinished (16 atoms, 350 k-points, 125 empty bands, spin-polarised): 5.0 h on 16 vCPUs (AMD EPYC)."]}}